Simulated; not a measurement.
{"formula": "Ca2LaZn", "space_group": "I4/mmm", "property": "optical response and colour of a metal", "method": {"name": "r²SCAN", "program": "dft", "known_error": "In our tests on 21 metals, its reflectance near 633 nm missed the measured one by 4 percentage points in the median, but by 19 to 28 in copper, TiN and AuAl₂, and in an earlier test by 38 in VN."}, "notes": ["The spectrum is that of independent particles, without local fields or spin–orbit coupling. The free electrons' damping isn't calculated, but taken as 0.1 eV. The transitions between bands are smeared by 0.1 eV, and their lifetimes, which would smooth peaks and dips, are left out.", "A reflectance is a flat surface's at normal incidence, and the colour is that of its mirror reflection in daylight. They and ε are means over polarisations. The film is free-standing and has that mean ε, and the sunlight is AM1.5G. The sphere is far smaller than the wavelength, and a value for a range is a mean over photon energy.", "r²SCAN misplaces the f levels of La, so the transitions from or to them are unreliable.", "The lowest plasmon is taken as the first energy at which ε₁ rises through zero with an ε₂ under 2, or under 5 if that zero is sharp. The strongest peak of energy loss can lie far higher. Over 8 eV ε₁ often grazes zero, so the plasmon can be many eV wide, and another zero could have counted. Its energy hasn't been tested against measurement."], "structure": {"cell": {"a": 5.327, "c": 19.11}, "sites": [["Ca", "4c", 0, 0.5, 0], ["Ca", "4e", 0, 0, 0.1543], ["La", "4e", 0, 0, 0.3372], ["Zn", "4d", 0, 0.5, 0.25]], "relaxed_in": "r²SCAN", "starting_structure": "a calculated one from the Alexandria database"}, "values": {"unscreened_plasma_energy_of_free_electrons_eV": 2.24, "polarisation_of_plasmon_and_onset": "none, as they are those of the mean ε", "lowest_plasmon_eV": 10.37, "interband_onset_eV": null, "reflectance_percent": {"450 nm": 56, "550 nm": 65, "633 nm": 65, "650 nm": 65}, "permittivity_at_633_nm": {"ε1": -9.4, "ε2": 12}, "interband_ε2": {"0.5 eV": 75, "0.75 eV": 54, "1 eV": 33, "1.25 eV": 20, "1.5 eV": 20, "2 eV": 11, "3 eV": 4.0, "5 eV": 4.2}, "plasmonic_quality_−ε1/ε2_at_633_nm": 0.8, "colour_CIELAB": {"L*": 84, "a*": -1, "b*": 8, "C*": 8}, "sunlight_absorbed_by_an_opaque_piece_percent": 37, "daylight_through_a_10_nm_film_percent": 43, "width_of_hyperbolic_range_eV": 0.0, "absorption_of_a_small_sphere_in_water_um2_per_um3": {"400 to 700 nm": 42, "700 to 1350 nm": 6.3}, "mean_interband_ε2_from_800_to_2500_nm": 37}, "ground_state": {"method": "r²SCAN", "program": "dft", "energy_above_hull_meV_per_atom": 5, "magnetic_order": "none"}, "notes_on_the_results": {"notes": ["The free electrons' plasma energy is 2.24 eV (2.3 across c and 2.2 along c). The mean ε₁ first rises through zero at 0.23 eV, but with an ε₂ of 123 that is too damped to count as a plasmon. The lowest zero that is sharp, or has little loss, is the plasmon at 10.37 eV. By axis, the lowest plasmons are: none under 8 eV (a zero at 0.26 eV is too damped) across c and 3.44 eV (a zero at 0.18 eV is too damped) along c.", "Up to 8 eV, the mean ε₂ of the transitions between bands has local peaks of 4.4 at 4.2 eV and 4.3 at 6.0 eV. It is already over 1 at 0.3 eV, the lowest energy that is looked at, so no onset is given. A clear window, in which it stays under 1 just above the plasmon, is looked for only where the plasmon lies under 5 eV.", "At 633 nm, depending on the polarisation, it reflects 67% across c and 63% along c, a contrast of 4 points.", "Between 0.5 and 5 eV, a small sphere of it in water absorbs with its most prominent peak at 3.20 eV, where its cross-section for each volume is 88 μm² per μm³ and ε is −2.1 + 2.8i. The sphere's plasmon needs ε₁ near −3.5 and a small ε₂.", "From 4.31 eV to 4.98 eV, ε₁ is negative for one polarisation and positive for another, and that is the widest of several such stretches. But to count as hyperbolic it has to be larger in size than ε₂ in both, and no such range is 0.05 eV wide. Within that stretch it comes nearest at 4.50 eV, where ε is −0.64 + 4.1i across c and 0.63 + 4.1i along c."]}, "run_times": {"this_property": ["r²SCAN single point with independent-particle optics (8 atoms, 243 k-points, 117 empty bands, k·p interpolation between the k-points): 20 min on 4 vCPUs (AMD EPYC)."]}}